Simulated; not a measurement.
{"formula": "Sr2RhF7", "space_group": "P2_1/c", "property": "surface energy and band edges", "of": {"face": "(0 0 1)", "termination": "Sr, with F at 0.11 Å, F at 0.37 Å and F at 1.36 Å beneath it as cut"}, "method": {"name": "r²SCAN on a slab, with HSE06 for the band edges that are marked so", "program": "dft", "known_error": "In our tests on ten faces, ionisation energies were on average 0.4 eV off in HSE06 and 0.8 in r²SCAN, and up to 1.1 and 1.7 too low (MgO), and seven faces' affinities 0.3 and 0.4 eV off on average, and up to 0.9 and 1.2; the surface energy is untested."}, "notes": ["The band edges are the crystal's own, and leave out the face's states in the gap.", "The cut isn't flat, but goes round some atoms.", "The cut breaks 21.7 Sr–F (2.38 to 2.97 Å) bonds per nm², for the two new faces together.", "The slab is bare and stoichiometric. A learned potential (PET-OMat) chose its cut and starting positions, from which r²SCAN relaxed it, with its middle held. A reconstruction may have been missed.", "The remaining notes are on the crystal's structure and ground state.", "In our tests on compounds of Rh, Ir, Pd, Pt or Au with oxygen or a halogen, the gap in r²SCAN was typically 30 to 50% narrower than HSE06's, which may itself be too wide."], "caution": "Some of these results are doubtful; see the notes after them.", "values": {"surface_energy_J_per_m2": 0.62, "ionisation_energy_eV": 5.33, "electron_affinity_eV": 2.7, "ionisation_energy_hse06_eV": 6.64, "electron_affinity_hse06_eV": 2.11, "gap_at_face_eV": 2.04, "filled_surface_states_above_valence_top_eV": 0.29, "empty_surface_states_below_conduction_bottom_eV": 0.3, "tensile_surface_stress_averaged_over_directions_N_per_m": 0.2, "outer_atoms_move_out_from_slab_middle_A": {"Sr": -0.26}}, "structure": {"cell": {"a": 5.513, "b": 11.676, "c": 8.63, "beta": 90.76}, "sites": [["Sr", "4e", 0.2259, 0.0595, 0.1542], ["Sr", "4e", 0.2328, 0.7078, 0.054], ["Rh", "4e", 0.3121, 0.1327, 0.6796], ["F", "4e", 0.0128, 0.227, 0.7132], ["F", "4e", 0.1043, 0.6054, 0.5114], ["F", "4e", 0.1334, 0.5149, 0.1762], ["F", "4e", 0.2367, 0.1642, 0.4585], ["F", "4e", 0.3851, 0.5543, 0.8734], ["F", "4e", 0.4189, 0.1017, 0.8966], ["F", "4e", 0.4864, 0.7243, 0.313]], "relaxed_in": "r²SCAN", "starting_structure": "a calculated one from the Materials Project", "slab": {"atoms": 120, "thickness_A": 25.9, "surface_cell": {"a": 5.51, "b": 11.68, "gamma": 90.0}}}, "ground_state": {"method": "r²SCAN", "program": "dft", "energy_above_hull_meV_per_atom": 0, "magnetic_order": "none"}, "notes_on_the_results": {"notes": ["The surface stress isn't converged with thickness: a thinner slab gives 0.5 N/m."]}, "run_times": {"this_property": ["The learned potential PET-OMat, first guess at the structure, which DFT may not use (40 atoms): 13 s on 4 vCPUs (AMD EPYC).", "The learned potential PET-OMat, screening and relaxations of candidate slabs, 5 runs: from 6 s (at most 128 atoms) to 12 min (at most 128 atoms, 12 faces) on 16 vCPUs (AMD EPYC), summing to 26 min.", "r²SCAN relaxation in a fixed cell, 8 runs (cell with vacuum): from 82 s (80 atoms, 6 k-points, 7 steps) to 11 min (240 atoms, 4 k-points, 20 steps) on 16 vCPUs, summing to 36 min.", "r²SCAN single point, 16 runs: from 8 s (40 atoms, 32 k-points) to 7.5 min (240 atoms, 6 k-points, cell with vacuum) on 16 vCPUs, summing to 20 min.", "r²SCAN single point with band energies, 4 runs (cell with vacuum): from 2.7 min (120 atoms, 8 k-points, bands at 22 k-points) to 11 min (240 atoms, 4 k-points, bands at 12 k-points) on 16 vCPUs, summing to 30 min.", "r²SCAN single point with band energies, 2 runs (40 atoms, bands at 1 k-point): 31 s (12 k-points) and 39 s (16 k-points) on 4 vCPUs (Intel Xeon).", "HSE06 single point with band energies (40 atoms, 16 k-points, bands at 1 k-point): 17 s on 32 vCPUs (AMD EPYC).", "HSE06 single point, 4 runs (cell with vacuum): from 2.3 min (80 atoms, 6 k-points) to 9.5 min (160 atoms, 2 k-points) on 16 vCPUs, summing to 23 min.", "Together these used 36 vCPU-hours.", "These runs were for 4 cuts of its faces together."]}}